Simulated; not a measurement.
{"formula": "Sr3ZnPtO6", "space_group": "R-3c", "property": "point defect", "of": {"defect": "N on O's site"}, "method": {"name": "HSE06 supercell at one k-point, with the atoms held where r²SCAN left them after a search in PBEsol, and corrected for its size", "program": "VASP 6.6.1, with our DFT code for the band gap and the permittivities, and pydefect 0.10.1 for the correction"}, "notes": ["Charges from +1 to −1 were calculated, in a supercell of 66 atoms whose images lie 9.6 Å apart. There, at one mean-value k-point, away from Γ, VASP relaxed ten defect structures with PBEsol, and then, with r²SCAN, the best at each charge that the defect held. A relaxation stops, often at its first step in the second functional, once it is predicted to gain under 4 meV more in the first or 8 meV in the second, and that gain is counted. One that runs out of steps may have up to 50 meV left. The size correction (after Kumagai and Oba) uses a static permittivity of 12.9 to 13.5 by axis.", "Each charge's spin was chosen at a k-point that splits degenerate levels, and in PBEsol unless another came close there, so a higher one may be the true one. Only the nearest neighbours are listed, so longer bonds may be left out.", "In such a compound of Pt, HSE06's gap may be too wide as well as too narrow, and the levels' depths err with it.", "The remaining notes are on the crystal's structure and ground state.", "In our tests on compounds of Rh, Ir, Pd, Pt or Au with oxygen or a halogen, the gap in r²SCAN was typically 30 to 50% narrower than HSE06's, which may itself be too wide."], "caution": "Some of these results are doubtful; see the notes after them.", "structure": {"cell": {"a": 9.602, "c": 11.245}, "sites": [["Sr", "18e", 0.3644, 0, 0.25], ["Zn", "6a", 0, 0, 0.25], ["Pt", "6b", 0, 0, 0], ["O", "36f", 0.0202, 0.1727, 0.3861]], "relaxed_in": "r²SCAN", "starting_structure": "a measured one from the Crystallography Open Database"}, "values": {"host_band_gap_eV": 4.39, "stable_charges": [1, 0, -1], "transition_levels": [{"charges": "+1/0", "above_valence_band_eV": 0.64, "below_conduction_band_eV": 3.76}, {"charges": "0/-1", "above_valence_band_eV": 1.79, "below_conduction_band_eV": 2.6}]}, "ground_state": {"method": "r²SCAN", "program": "our DFT code", "energy_above_hull_meV_per_atom": 0, "magnetic_order": "none"}, "notes_on_the_results": {"notes": ["VASP then ran HSE06 on three of the defect's structures and on the perfect cell, with the atoms held. Those are the states that were stable in r²SCAN or might become so, and the hybrid hasn't tested any other charge. The valence-band top is the perfect cell's highest level, moved by r²SCAN's step from its k-point to the true top, and the gap of 4.4 eV is HSE06's by our DFT code. These values leave out spin–orbit coupling, which narrows the ground state's gap by 0.07 eV.", "As the Fermi level rises through the gap, the defect's charge goes from +1 to 0, then −1. (+1/0) lies 0.64 eV above the valence-band top and 3.76 eV below the conduction-band bottom. (0/−1) lies 1.79 eV above the valence-band top and 2.60 eV below the conduction-band bottom.", "Counting from the valence-band top, the study from r²SCAN's energies, in the same gap, has (+1/0) at 0.91 eV; (0/−1) at 1.85 eV.", "At a charge of −1, it has 1 Zn at 1.98 Å, 1 Pt at 2.04 Å and 4 Sr at 2.45 to 2.72 Å, where O had 1 Pt at 2.03 Å, 1 Zn at 2.19 Å and 4 Sr at 2.47 to 2.71 Å. At a charge of 0, with one unpaired electron and 75% of the atoms' spin on one N, it has 1 Pt at 1.96 Å, 1 Zn at 2.05 Å and 4 Sr at 2.60 to 2.81 Å, where O had 1 Pt at 2.03 Å, 1 Zn at 2.19 Å and 4 Sr at 2.47 to 2.71 Å. At a charge of +1, with two unpaired electrons and 58% of the atoms' spin on one N, it has 1 Pt at 1.89 Å, 1 Zn at 2.18 Å and 4 Sr at 2.63 to 2.83 Å, where O had 1 Pt at 2.03 Å, 1 Zn at 2.19 Å and 4 Sr at 2.47 to 2.71 Å.", "At a charge of +1, HSE06 leaves a force of 0.7 eV/Å, net of any in the perfect cell, on an atom, so that state might gain up to some tenths of an eV by relaxing."], "on_the_method": {"known_error": "Only two deep acceptors' levels were checked, which were 0.06 and 0.13 eV deeper than measured."}}, "run_times": {"this_property": ["Our DFT code, r²SCAN single point (22 atoms, 32 k-points): 11 s on 4 vCPUs (Intel Xeon).", "Our DFT code, HSE06 single point with band energies (22 atoms, 3×3×3 k-mesh, bands at 2 k-points): 35 s on 16 vCPUs (AMD EPYC).", "Our DFT code, r²SCAN single point with band energies (22 atoms, 80 k-points, bands at 4 k-points): 19 s on 4 vCPUs (Intel Xeon).", "Our DFT code, r²SCAN DFPT Γ-point phonons, permittivity and Born charges with their ground state (22 atoms, 32 k-points, further k-points of its own for the field's response): 57 s on 16 vCPUs (Intel Xeon).", "pydefect, finite-size charge corrections, 11 runs: 1 to 3 s each on 4 vCPUs (AMD EPYC), summing to 23 s.", "Its runs, timed or not, include those on the perfect crystal, and the semilocal search for the defect's structures."]}}